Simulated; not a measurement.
{"formula": "Na3Np2NbN6", "space_group": "P-1", "property": "effective masses", "method": {"name": "r²SCAN without spin–orbit coupling or phonons, as the bare bands' conductivity masses, averaged over each edge's carriers at 300 K", "program": "The DFT code and BoltzTraP2 26.3.1"}, "notes": ["A carrier's mass is the harmonic mean over directions.", "The distance to the next band is the least at one k-point, among the states within 0.1 eV of the edge.", "The moments are held in their order, which a real crystal may have lost at 300 K. Another order, even of nearly the same energy, can halve or double a heavy mass.", "Values are capped at 50 mₑ. A heavier mass is only rough, and the interpolation's noise can make it far too light.", "In reality an actinide's 5f bands are much changed by spin–orbit coupling and by correlation, which are left out, so the figures for any edge that is made of them are only a rough guide.", "The remaining notes are on the crystal's structure and ground state.", "A partly filled 5f shell has several states in r²SCAN, and a calculation can end in one that is up to 0.1 eV per atom above the lowest, with another gap and another ranking of the magnetic orders. An order of the 5f electrons can distort a crystal far more here than it really does: in our tests it strained a cubic one by 3.5%.", "The ground state's moments on neptunium are the spins alone, without the orbital moments that spin–orbit coupling brings. The real moments on neptunium, and their order, may be quite different, or they may vanish.", "r²SCAN puts the filled 5f levels of neptunium too high and the empty ones too low, so the real gap may be much wider than r²SCAN's.", "With spin–orbit coupling a gap in r²SCAN is usually too narrow, so it needn't be nearer the real one than the gap without.", "r²SCAN can choose the wrong magnetic order, or give one to a crystal that really has none."], "caution": "Some of these results are doubtful; see the notes after them.", "values": {"electron_mass_mₑ": 8.9, "electron_masses_by_direction_mₑ": {"at 13° from b": 4.7, "at 21° from [101]": 12, "at 14° from [10−1]": 24}, "electron_density_of_states_mass_mₑ": 6.3, "effective_density_of_conduction_states_at_300_K_per_cm3": 3.9e+20, "distance_to_the_next_conduction_band_of_its_spin_eV": 0.07, "hole_mass_mₑ": 26, "hole_masses_by_direction_mₑ": {"at 4° from [01−1]": 11, "at 13° from a": "over 50", "at 16° from [1−1−1]": "over 50"}, "hole_density_of_states_mass_mₑ": 14, "effective_density_of_valence_states_at_300_K_per_cm3": 1.3e+21, "distance_to_the_next_valence_band_of_its_spin_eV": 0.0}, "structure": {"cell": {"a": 5.848, "b": 6.82, "c": 9.009, "alpha": 77.61, "beta": 78.4, "gamma": 72.49}, "sites": [["Na", "2i", 0.2402, 0.4214, 0.078], ["Na", "2i", 0.2498, 0.7432, 0.7543], ["Na", "2i", 0.2558, 0.0849, 0.4143], ["Np", "2i", 0.2468, 0.5854, 0.4152], ["Np", "2i", 0.2539, 0.9198, 0.0811], ["Nb", "2i", 0.2533, 0.2398, 0.739], ["N", "2i", 0.0029, 0.1202, 0.6848], ["N", "2i", 0.0251, 0.5282, 0.6587], ["N", "2i", 0.0318, 0.2019, 0.9826], ["N", "2i", 0.47, 0.2788, 0.5324], ["N", "2i", 0.479, 0.6381, 0.1783], ["N", "2i", 0.4789, 0.9545, 0.85]], "relaxed_in": "r²SCAN", "starting_structure": "a calculated one from the Alexandria database"}, "ground_state": {"method": "r²SCAN", "program": "dft", "energy_above_hull_meV_per_atom": 9, "magnetic_order": "antiferromagnetic"}, "notes_on_the_results": {"notes": ["Holes: 10.6 mₑ at 4° from [01−1], 67 at 13° from a and 140 at 16° from [1−1−1], with a harmonic mean of 25.7. Their density-of-states mass, with all bands and valleys, is 13.9 mₑ. At the edge's own wavevector, the next band of its spin lies 0.10 eV lower. Among the states within 0.1 eV of the edge, that vertical distance falls to zero.", "The gap of these bands, 0.52 eV, is well under HSE06's, 1.00, so their edges may be other states than the real ones, or have other shapes.", "The magnetic cell is twice as large as the crystal's primitive cell. That folds the bands, so the next band can be the same one, brought from another wavevector.", "The remaining notes are on the crystal's structure and ground state.", "The crystal's relaxation began in space group C2/m with 12 atoms in the primitive cell, and didn't keep that symmetry.", "Against the structure on which the magnetic orders were first compared, the lowest one's relaxation strains the crystal by up to 1.8% and shifts atoms by up to 0.13 Å.", "The ground state's band edges weren't searched for again with spin–orbit coupling, so its gap with that may be too wide."], "on_the_method": {"known_error": "We have no test on magnets or on bands as narrow as its electrons' and holes', whose masses depend strongly on the functional, and whose real carriers often hop as small polarons."}}, "run_times": {"this_property": ["r²SCAN single point with band energies, with its SCF unconverged, 9 runs (48 atoms, 192 k-points, spin-polarised): from 62 min (bands at 65 k-points) to 97 min (bands at 160 k-points) on 16 vCPUs, summing to 12 h.", "r²SCAN single point with band energies, 9 runs (48 atoms, 192 k-points, spin-polarised): from 69 min (bands at 38 k-points) to 1.8 h (bands at 145 k-points) on 16 vCPUs, summing to 12 h.", "BoltzTraP2, band interpolation and Boltzmann transport (48 atoms, 22 bands, 352 irreducible k-points): 7 s on 4 vCPUs (AMD EPYC).", "Together these used 384 vCPU-hours."]}}